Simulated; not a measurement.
{"formula": "GaP", "space_group": "F-43m", "property": "relaxed structure and ground state", "method": {"name": "AM05", "program": "VASP 6.6.1", "in_general": "The crystal is relaxed with density functional theory in VASP, a plane-wave PAW code, using AM05, a GGA functional, with spin. DFT starts from a learned potential's guess (PET-MAD or PET-OMat) where that lies near the starting structure, and from the starting structure too where the guess goes far. A few collinear magnetic orders are tried wherever a moment survives, and the relaxation keeps the starting symmetry unless such an order lowers it. All this is at 0 K, for perfectly ordered crystals, without zero-point energy, spin–orbit coupling, a Hubbard U or long-range dispersion forces. VASP gives the energies, forces and stresses, and our own optimiser moves the atoms and the cell, with the stress corrected for the finite cutoff."}, "values": {"volume_Å3_per_atom": 20.21, "density_g_per_cm3": 4.14, "formation_energy_eV_per_atom": -0.412, "band_gap_eV": 1.54, "least_direct_gap_eV": 1.84, "magnetic_order": "none"}, "structure": {"cell": {"a": 5.448}, "sites": [["Ga", "4a", 0, 0, 0], ["P", "4c", 0.25, 0.25, 0.25]], "relaxed_in": "AM05", "starting_structure": "a measured one from the Crystallography Open Database", "before_relaxation": {"space_group": "F-43m", "cell": {"a": 5.45}, "sites": [["Ga", "4a", 0, 0, 0], ["P", "4c", 0.25, 0.25, 0.25]]}}, "measured": ["Measured at an unlisted temperature: a = 5.450 Å (Wyckoff, Crystal Structures, volume 1, 1963; COD 9008846). The relaxed volume is 0.1% smaller."], "notes_on_the_results": {"notes": ["Relaxed GaP: space group F-43m, 2 atoms in the primitive cell, 20.21 Å³ per atom, 4.14 g/cm³", "Neighbours: Ga has 4 P at 2.36 Å [GaP₄ tetrahedron]. P has 4 Ga at 2.36 Å. The shortest Ga–Ga distance is 3.85 Å.", "Formation energy: −0.412 eV per atom, from α-Ga (space group Cmce) and black P (space group Cmce; measured enthalpies usually start from red P or else from white P, which lies higher).", "Magnetism: no moments survive from a start with parallel spins.", "Band gap (AM05): 1.54 eV, indirect, from Γ to a point near k = (0.85, 0, 0). The least direct gap is 1.84 eV, at Γ. Here k is in the reciprocal axes of the conventional cell."]}, "run_times": {"this_calculation": ["VASP, AM05 single point, 2 runs (2 atoms): 7 s (5×5×5 k-mesh, spin-polarised, light settings) and 13 s (8×8×8 k-mesh) on 16 vCPUs (AMD EPYC).", "The learned potential PET-OMat, finite-difference Hessian to precondition DFT's relaxation (2 atoms): 13 s on 4 vCPUs (AMD EPYC).", "VASP, AM05 relaxation (2 atoms, 5×5×5 k-mesh, 3 steps): 13 s on 16 vCPUs (AMD EPYC).", "VASP, AM05 single point with band energies (2 atoms, 6×6×6 k-mesh, bands at 88 k-points): 15 s on 16 vCPUs (AMD EPYC).", "Together these used 14 vCPU-minutes."]}}